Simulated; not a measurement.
{"formula": "CaMg3Si4O12", "space_group": "C2", "property": "second-order optical susceptibility", "method": {"name": "r²SCAN perturbation theory to third order, for the electrons at low frequency with the ions held", "program": "The DFT code, with our own scripts for the figures over directions", "known_error": "In our tests on 17 crystals with gaps over 1.5 eV in r²SCAN, a main entry was typically 15% from the one measured with infrared light and at worst 3 times it, in NaNO₂, and small entries were far rougher."}, "notes": ["The response has local fields but no excitons, and keeps r²SCAN's own gap, which is about 5.7 eV on its k-mesh, though a mesh can miss the band edges.", "d is half of χ⁽²⁾, in Voigt's notation with x along a, y along b and z normal to both. Symmetry, and Kleinman's at low frequency, gives the entries that aren't listed, and all change sign in the inverted crystal.", "A powder's d is Kurtz and Perry's root mean square over orientations, which ignores phase matching. The largest d is a size, without its sign.", "Miller's ratio is the powder's d over the cube of the mean linear susceptibility.", "The remaining notes are on the crystal's structure and ground state.", "The gap in r²SCAN is typically 20 to 30% too narrow, by our tests."], "values": {"powder_d_pm_per_V": 0.24, "largest_d_with_pump_and_harmonic_polarised_alike_pm_per_V": 0.36, "light_polarised_for_that_d": "at θ = 74° from z and φ = 139° from x", "d_pm_per_V": {"d16": -0.22, "d23": 0.2, "d14": 0.19, "d22": -0.13}, "refractive_indices_for_light_polarised": {"at θ = 72° from z and φ = 180° from x": 1.658, "along b": 1.664, "at θ = 18° from z and φ = 0° from x": 1.683}, "miller_ratio_pm_per_V": 0.043}, "structure": {"cell": {"a": 9.721, "b": 8.889, "c": 5.247, "beta": 107.2}, "sites": [["Ca", "2a", 0, 0.0005, 0], ["Mg", "2a", 0, 0.6086, 0], ["Mg", "2b", 0, 0.447, 0.5], ["Mg", "2b", 0, 0.7966, 0.5], ["Si", "4c", 0.2068, 0.2908, 1.0033], ["Si", "4c", 0.2103, 0.1064, 0.5109], ["O", "4c", 0.1157, 0.6105, 0.3944], ["O", "4c", 0.1199, 0.7896, 0.8969], ["O", "4c", 0.1231, 0.4432, 0.8887], ["O", "4c", 0.1388, 0.9467, 0.4226], ["O", "4c", 0.1476, 0.2179, 0.2443], ["O", "4c", 0.1495, 0.1699, 0.7521]], "relaxed_in": "r²SCAN", "starting_structure": "a calculated one from the Materials Project"}, "ground_state": {"method": "r²SCAN", "program": "dft", "energy_above_hull_meV_per_atom": 16, "magnetic_order": "none"}, "run_times": {"this_property": ["r²SCAN DFPT Raman tensors and χ⁽²⁾ with their ground state (20 atoms, 3×3×3 k-mesh, 4×4×4 k-mesh for the density and further k-points of its own for the field's response): 53 s on 16 vCPUs (Intel Xeon)."]}}